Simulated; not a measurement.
{"formula": "SrLa2RhO6", "space_group": "P2_1/c", "property": "orbital make-up of the electronic states", "method": {"name": "r²SCAN, with Löwdin's projections of the states", "program": "our DFT code", "known_error": "In our tests on 61 crystals, our DFT code and VASP agreed within 0.05 eV on a centre and 1 point on a share nine times in ten, but another choice of orbitals often changes a share by 10 to 60% of itself, and typically moves a centre by 0.1 eV, or by 0.3 for an early metal's d and 0.7 for a metal's p."}, "notes": ["Our DFT code projects the states on free atoms' orbitals, made orthogonal by Löwdin's method, and our own script averages over energy, so counts and shares are approximate.", "A shell's centre is the mean energy of the middle 80% of its filled states, over all its element's atoms, and its marks are the means around their 10% and 90% points. Its count includes its share of the bonds, so a formally empty shell has one too.", "What a shell has below the lowest energy that is counted, as in the 2s bands of N, O and F, is left out, so its count can be short.", "Energies are from the valence-band top, and states are counted down to −12 eV. A shell may have gaps between its marks, so its centre is a mean and needn't be a level. Weight in a distant band can pull a mark far out, and the centre too.", "The shares of the highest filled and the lowest empty state are means over any states that are degenerate with them. Those within 0.3 eV can differ, since a flatter band nearby can outweigh that state.", "The rest of the states lies in shells that aren't named, such as most elements' outer s, or in no orbital, as between the atoms. Most metals' empty p shells aren't projected on, so their neighbours' counts and shares take in part of that weight.", "The empty d shell of Sr is projected on for the shares, and not for the counts.", "The d shells of Sr and La are wide enough to take in part of the neighbours' states, so their weight in the filled states can be too high.", "The f shell of La is empty in the free atom, so its count is mixed in from other states, and its weight in the filled states depends much on the projection.", "The remaining notes are on the crystal's structure and ground state.", "r²SCAN can choose the wrong magnetic order, or give one to a crystal that really has none."], "caution": "The crystal's structure or ground state is in some doubt; see the notes after the results.", "values": {"filled_shells": {"La 5d": {"electrons_per_atom": 1.2, "centre_eV": -3.37, "lower_mark_eV": -5.0, "upper_mark_eV": -1.5}, "La 4f": {"electrons_per_atom": 0.2, "centre_eV": -2.49, "lower_mark_eV": -4.4, "upper_mark_eV": -0.9}, "Rh 4d": {"electrons_per_atom": 6.9, "centre_eV": -3.28, "lower_mark_eV": -5.5, "upper_mark_eV": -0.3}, "O 2p": {"electrons_per_atom": 4.9, "centre_eV": -2.97, "lower_mark_eV": -5.0, "upper_mark_eV": -1.4}}, "shares_within_0.3_eV_of_the_valence_band_top_percent": {"Rh 4d": 55, "O 2p": 37, "La 5d": 3, "La 4f": 1, "Sr 4d": 1, "the rest": 2}, "shares_within_0.3_eV_of_the_conduction_band_bottom_percent": {"Rh 4d": 61, "O 2p": 32, "La 5d": 3, "La 4f": 1, "Sr 4d": 1, "the rest": 2}, "shares_of_the_highest_filled_state_percent": {"Rh 4d": 52, "O 2p": 42, "La 4f": 2, "La 5d": 2, "the rest": 2}, "shares_of_the_lowest_empty_state_percent": {"Rh 4d": 61, "O 2p": 29, "La 5d": 4, "Sr 4d": 3, "La 4f": 1, "the rest": 2}, "other_spins_edge_below_the_valence_band_top_eV": 0.24, "other_spins_edge_above_the_conduction_band_bottom_eV": 1.87, "top_and_bottom_have_opposite_spins": false}, "structure": {"cell": {"a": 5.722, "b": 6.114, "c": 9.998, "beta": 124.02}, "sites": [["Sr", "2a", 0, 0, 0], ["La", "4e", 0.2681, 0.0587, 0.7464], ["Rh", "2d", 0.5, 0, 0.5], ["O", "4e", 0.154, 0.0631, 0.2808], ["O", "4e", 0.2718, 0.6755, 0.0536], ["O", "4e", 0.4111, 0.2208, 0.0805]], "relaxed_in": "r²SCAN", "starting_structure": "a calculated one from the Alexandria database"}, "ground_state": {"method": "r²SCAN", "program": "our DFT code", "energy_above_hull_meV_per_atom": 68, "magnetic_order": "ferromagnetic"}, "notes_on_the_results": {"notes": ["The remaining notes are on the crystal's structure and ground state.", "Without a U, the gap in r²SCAN of a compound with moments on an open d shell can be several times too narrow.", "The ground state leaves out spin–orbit coupling, which is strong on Rh, and can change or remove the moments, and with them the order and any gap."]}, "run_times": {"this_property": ["Our DFT code, r²SCAN single point with density of states, 2 runs (20 atoms, 100 k-points, 630-point k-mesh for the density of states, spin-polarised): 1.9 to 2.4 min each on 16 vCPUs.", "Of these, the runs added for the analysis of the shells (methods run: r²SCAN) used 30 vCPU-minutes.", "Of these, the runs added for the analysis of the band edges (methods run: r²SCAN) used 39 vCPU-minutes.", "A calculation may also rest on runs that weren't added for it."]}}